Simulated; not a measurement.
{"step": "COH* → CO* + H*", "face": "tetragonal MoSi₂(110)", "about": "Part of a network of reactions for the thermal atomic layer deposition of MoSi2 on itself. The slab was cut from the crystal at rev-vdW-DF2's lattice (a = 3.215, c = 7.867 Å), and is 6.8 Å thick, with its lowest 50% of atoms held and Mo and Si outermost. In rev-vdW-DF2 its surface energy is 8% above that of the lowest face that was tried, (112), at chemical potentials midway between those of the film's equilibria with its two neighbouring solids. In rev-vdW-DF2's tests of this slab with Cl, CO and an adatom, a finer k-mesh than the energies' moved an energy of adsorption by up to 0.005 eV (0.2%), a wider cell (where the site was the same) by 0.007 eV (0.3%), and more held layers by 0.04 eV (2.1%), where the percentages are of those energies' mean size. The film is taken to be this form of the crystal, though it may grow in another, or be amorphous.", "method": "Plane-wave PAW DFT in our DFT code. rev-vdW-DF2 made the structures and vibrations, from starts that learned potentials proposed, and r²SCAN+rVV10, optB88-vdW and RPBE are single points on those structures. optB88-vdW is close kin to rev-vdW-DF2, so their agreement shows little, and RPBE has no dispersion, so it binds large fragments too weakly. A star marks what is adsorbed. Each fragment is alone in its cell on a clean face, where a film that grows is crowded and rough. Energies are electronic, with no zero-point energy unless they say so. The slab is Mo28Si56, with its lowest 42 atoms held, in a cell of 1.25 nm² by 22.5 Å, with a dipole correction. Its k-mesh is 2×2 shifted for structures and 3×3 for energies, which are extrapolated from a Gaussian smearing of 0.2 eV. Each energy had a search for lower electronic states. rev-vdW-DF2's also tested for a magnet, and the other methods have spin only where it found one. Wavenumbers are with the slab held still, so by the reduced mass the stretch of a bond to one of its atoms is too low, by up to about half where that atom is much the lighter. Reactants and products are each at their lowest found, and apart, from runs that aren't among those timed here. Atoms count as bonded within 1.22 times the sum of their covalent radii plus 0.1 Å, and hollows of different stacking aren't told apart.", "search": "The learned potential PET-MAD began 18 scans and 40 guesses with the bonds half made, and refined the lowest, which it also tried at 24 other places. Another learned potential climbed from 32 copies of the lowest tops. DFT tried 2 of the lowest paths, and a lower one may exist. Moves between sites and conformers are taken to be faster than the step. One calculator jumped between all these structures, which is the likely cause of any warning on its trajectory's energy.", "known_errors": ["Against 15 barriers of small molecules on Ru, Rh, Ir and NiAl, derived from measurements (three are those of functionals that match molecular beams, one of them RPBE), the mean absolute error was 0.41 eV (46% of the mean size) in rev-vdW-DF2, 0.50 (55%) in r²SCAN+rVV10, 0.35 (39%) in optB88-vdW and 0.16 (18%) in RPBE. On average rev-vdW-DF2 put the 7 from the gas 0.56 eV (77%) too low, the 5 splittings on the surface 0.29 eV (31%) too low and the 3 recombinations 0.28 eV (22%) too high. In rev-vdW-DF2, 29 differences between them of over 0.2 eV (0.87 on average) were 58% off, and 86% had the right sign. So rev-vdW-DF2 missed our pass mark (0.2 eV and 25%, with differences under 50% off and 85% right in sign). RPBE met it. Trends between faces are barely tested. No measured case had a halogen, a precursor or a large ligand, or was on Mo or a silicide.", "A random 162 steps were searched again on PET-MAD alone, about three times as hard and from another seed. In rev-vdW-DF2 its top was over 0.1 eV lower (about 14% of a typical barrier) in 24, and that much higher in 11. Only 10 of the lower ones were converged saddles that lead to the products, and those were at most 0.5 eV lower.", "As a test of the program alone, VASP made r²SCAN+rVV10 single points on the same structures for 1099 steps of smaller fragments without spin. Its barriers differed from our DFT code's by a mean 0.004 eV (0.6% of their mean size), and by at most 0.03."], "outcome": "The top is a saddle that was converged on DFT's forces, with a negative curvature along its mode. DFT relaxations from its two sides gave the structures before and after it. Those could stop at 0.05 eV/Å, so either may be a shelf and no true minimum.", "top_above_the_reactants_eV": {"rev-vdW-DF2": 0.91, "r²SCAN+rVV10": 1.06, "optB88-vdW": 0.96, "RPBE": 0.95, "range": "0.15 eV, 15% of their mean size (0.15 eV without RPBE)"}, "reaction_energy_eV": {"rev-vdW-DF2": -0.8, "r²SCAN+rVV10": -0.69, "optB88-vdW": -0.85, "RPBE": -0.86, "range": "0.17 eV, 21% of their mean size (0.16 eV without RPBE)", "signs": "agree"}, "rates": {"about": "By transition-state theory, at kT/h over the highest in free energy of the top and the two sides, with no tunnelling, diffusion or count of equivalent paths. Where two fragments meet, a constant is per site, and is to be multiplied by both coverages. The adsorbate's atoms vibrate harmonically on a rigid slab, with imaginary modes and those under 50 cm⁻¹ raised to that, which understates the entropy of what is loosely bound.", "°C": [200, 300, 400], "forward": {"rev-vdW-DF2_zero_point_change_to_the_top_eV": -0.18, "rev-vdW-DF2_prefactor_over_the_top_at_300_°C_per_s": "5.6e+12", "log10_rate_constant_per_s": {"rev-vdW-DF2": [4.9, 6.3, 7.3], "r²SCAN+rVV10": [3.2, 4.9, 6.1], "optB88-vdW": [4.4, 5.9, 6.9], "RPBE": [4.5, 5.9, 7.0], "range": [1.7, 1.4, 1.2], "range_without_RPBE": [1.7, 1.4, 1.2]}}, "backward": {"rev-vdW-DF2_zero_point_change_to_the_top_eV": -0.03, "rev-vdW-DF2_prefactor_over_the_top_at_300_°C_per_s": "6.3e+11", "log10_rate_constant_per_s": {"rev-vdW-DF2": [-6.1, -3.0, -0.8], "r²SCAN+rVV10": [-6.5, -3.4, -1.1], "optB88-vdW": [-7.2, -3.9, -1.6], "RPBE": [-7.1, -3.8, -1.5], "range": [1.1, 0.9, 0.8], "range_without_RPBE": [1.1, 0.9, 0.8]}}}, "in_rev-vdW-DF2": {"apart": {"COH*": "C to 2 Mo and 2 Si", "CO*": "C to 1 Mo", "H*": "H to 1 Mo"}, "along_the_path": {"before": {"eV_against_the_top_on_the_structures_mesh": -0.15, "parting_O2–H3_Å": 1.0, "bonded": "C to 1 Mo"}, "top": {"eV_against_the_top_on_the_structures_mesh": 0.0, "parting_O2–H3_Å": 1.19, "bonded": "C to 1 Mo"}, "after": {"eV_against_the_top_on_the_structures_mesh": -1.74, "parting_O2–H3_Å": 3.68, "bonded": "C to 1 Mo; H to 1 Mo and 1 Si"}}, "at_the_top": {"bonds_to_the_slab_Å": {"C1–Mo(s)": [1.93]}, "own_bonds_Å": {"C1–O2": 1.25, "O2–H3": 1.19}, "bader_charge_e": -0.54, "bader_charges_e": {"C1": 0.3, "O2": -1.11, "H3": 0.27}, "work_function_eV": {"clean": 4.45, "with_it": 4.7}, "d_band_centre_of_the_bonded_atoms_when_clean_eV": -0.11, "largest_move_of_a_slab_atom_Å": 0.13, "wavenumbers_cm-1": "1168i 97 190 400 444 498 680 1173 1585", "structure_Å": "C1 0.00 0.00 1.70; O2 0.18 0.92 2.54; H3 0.37 1.89 1.87; Mo(s) -0.17 -0.88 -0.01"}}, "run_times": ["a search for a fragment's poses with the learned potential PET-MAD (87 atoms): 433 s on 16 vCPUs (AMD EPYC).", "a search for a step's saddles with the learned potential PET-MAD (87 atoms): 817 s on 16 vCPUs (Intel Xeon).", "rev-vdW-DF2 search for a saddle and its ends in our DFT code, with the learned potential PET-MAD choosing the steps (87 atoms): 697 s on 16 vCPUs (Intel Xeon).", "rev-vdW-DF2 relaxation of a slab in our DFT code (84 atoms): 23 s on 16 vCPUs (AMD EPYC).", "rev-vdW-DF2 single point on a slab in our DFT code, with a search for lower electronic states, 3 runs (84 to 87 atoms): 35 to 324 s each on 16 vCPUs (AMD EPYC, Intel Xeon).", "r²SCAN+rVV10 single point on a slab in our DFT code, with a search for lower electronic states, 2 runs (84 to 87 atoms): 86 to 251 s each on 16 vCPUs (AMD EPYC, Intel Xeon).", "optB88-vdW single point on a slab in our DFT code, with a search for lower electronic states, 2 runs (84 to 87 atoms): 62 to 63 s each on 16 vCPUs (Intel Xeon).", "RPBE single point on a slab in our DFT code, with a search for lower electronic states, 2 runs (84 to 87 atoms): 35 to 101 s each on 16 vCPUs (AMD EPYC, Intel Xeon).", "searches for saddles and their ends with a learned potential, and not DFT (87 atoms): 19 s on one shared H100.", "rev-vdW-DF2 force constants of an adsorbate by finite differences in our DFT code (87 atoms): 246 s on 16 vCPUs (AMD EPYC)."]}